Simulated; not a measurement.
{"formula": "Zn4Ta2O9", "space_group": "P-3c1", "property": "surface energy and band edges", "of": {"face": "(0 0 0 1)", "termination": "Zn, with 3 O at 0.97 Å beneath it as cut"}, "method": {"name": "r²SCAN on a slab, with HSE06 for the band edges that are marked so", "program": "dft", "known_error": "In our tests on ten faces, ionisation energies were on average 0.4 eV off in HSE06 and 0.8 in r²SCAN, and up to 1.1 and 1.7 too low (MgO), and seven faces' affinities 0.3 and 0.4 eV off on average, and up to 0.9 and 1.2; the surface energy is untested."}, "notes": ["The cut breaks 25.9 Zn–O (2.17 Å) bonds per nm², for the two new faces together.", "The slab is bare and stoichiometric. A learned potential (PET-OMat) chose its cut and starting positions, from which r²SCAN relaxed it, with its middle held. A reconstruction may have been missed.", "The values leave out spin–orbit coupling.", "The remaining notes are on the crystal's structure and ground state.", "In a wide-gap oxide of Ti, V, Nb, Ta, Mo or W, the gap in r²SCAN is typically 0 to 15% below the measured edge of absorption, by our tests."], "values": {"surface_energy_J_per_m2": 0.8, "ionisation_energy_eV": 6.2, "electron_affinity_eV": 2.63, "ionisation_energy_hse06_eV": 7.0, "electron_affinity_hse06_eV": 2.22, "gap_at_face_eV": 3.56, "tensile_surface_stress_averaged_over_directions_N_per_m": -2.6, "outer_atoms_move_out_from_slab_middle_A": {"Zn": -0.74}}, "structure": {"cell": {"a": 5.172, "c": 14.151}, "sites": [["Zn", "4d", "1/3", "2/3", 0.0159], ["Zn", "4d", "1/3", "2/3", 0.3011], ["Ta", "4c", 0, 0, 0.1408], ["O", "6f", 0.2859, 0, 0.25], ["O", "12g", 0.022, 0.3415, 0.9158]], "relaxed_in": "r²SCAN", "starting_structure": "a calculated one from the Materials Project", "slab": {"atoms": 60, "thickness_A": 28.3, "surface_cell": {"a": 5.17, "b": 5.17, "gamma": 120.0}}}, "ground_state": {"method": "r²SCAN", "program": "dft", "energy_above_hull_meV_per_atom": 31, "magnetic_order": "none"}, "run_times": {"this_property": ["The learned potential PET-OMat, first guess at the structure, which DFT may not use (30 atoms): 9 s on 4 vCPUs (Intel Xeon).", "The learned potential PET-OMat, screening and relaxations of candidate slabs, 4 runs: from 2.0 min (at most 128 atoms, 1 face) to 11 min (at most 128 atoms, 11 faces) on 16 vCPUs, summing to 25 min.", "r²SCAN relaxation in a fixed cell (30 atoms, 16 k-points, cell with vacuum, 5 steps): 11 s on 4 vCPUs (AMD EPYC 9R45).", "r²SCAN relaxation in a fixed cell (90 atoms, 8 k-points, cell with vacuum, 6 steps): 48 s on 16 vCPUs (Intel Xeon 6975P-C).", "r²SCAN single point, 4 runs: from 8 s (30 atoms, 32 k-points) to 78 s (90 atoms, 8 k-points, cell with vacuum) on 4 vCPUs, summing to 2.9 min.", "r²SCAN relaxation in a fixed cell, 4 runs (cell with vacuum): from 8 s (60 atoms, 16 k-points, 6 steps) to 2.9 min (150 atoms, 8 k-points, 7 steps) on 16 vCPUs, summing to 6.8 min.", "r²SCAN single point, 6 runs (cell with vacuum): from 9 s (90 atoms, 3 k-points) to 2.5 min (150 atoms, 8 k-points) on 16 vCPUs, summing to 6.2 min.", "r²SCAN single point, 2 runs (30 atoms): 10 s (9 k-points, cell with vacuum) and 64 s (48 k-points) on 4 vCPUs (Intel Xeon).", "r²SCAN single point with band energies, 3 runs (cell with vacuum): from 32 s (60 atoms, 16 k-points, bands at 14 k-points) to 7.8 min (150 atoms, 8 k-points, bands at 22 k-points) on 16 vCPUs (Intel Xeon), summing to 12 min.", "r²SCAN single point with band energies (30 atoms, 36 k-points, bands at 1 k-point): 22 s on 4 vCPUs (Intel Xeon).", "HSE06 single point (30 atoms, 36 k-points): 22 s on 16 vCPUs (AMD EPYC).", "HSE06 single point, 3 runs (cell with vacuum): from 32 s (30 atoms, 9 k-points) to 3.6 min (90 atoms, 3 k-points) on 16 vCPUs (Intel Xeon), summing to 7.1 min.", "Together these used 16 vCPU-hours.", "These runs were for 3 cuts of its faces together."]}}